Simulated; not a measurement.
{"formula": "Cr4GaGeC2", "space_group": "P-6m2", "property": "magnetic ground state among collinear orders", "method": {"name": "r²SCAN", "program": "dft", "known_error": "On metals of V to Ni other than oxides and halides in our tests, it told rightly whether a magnet has a net moment or is an antiferromagnet in 82 of 96, made strong magnets' net moments 14% too large on average, and gave moments to 13 of 22 that have no magnetic order. Its competing phases and elements may have used any of our builds. Put on one zero, their energies agreed within 0.13 meV per atom in nine of ten, but about one magnetic run in fifty ended in another state."}, "notes": ["The moments are spins alone, and a site's is that within a sphere whose radius is about 0.4 of its atom's shortest bond.", "A label such as Cr1 counts that element's sites, in the structure's order.", "The polarisation is averaged over about 0.1 eV.", "Moments that are too large can reverse the polarisation's sign, as they do in iron.", "r²SCAN puts the magnetic metals Cr, Fe and Co too low in energy beside many of their compounds, so one that has been made can seem unstable, most of all where that element is among its competing phases.", "In our tests r²SCAN made most magnetic metals' net moments too large, a few by over half. A weak moment can be several times too large, and even a large one may not be real."], "caution": "Some of these results are doubtful; see the notes after them.", "structure": {"cell": {"a": 2.991, "c": 12.269}, "sites": [["Cr", "2g", 0, 0, 0.3367], ["Cr", "2h", "1/3", "2/3", 0.1683], ["Ga", "1a", 0, 0, 0], ["Ge", "1d", "1/3", "2/3", 0.5], ["C", "2i", "2/3", "1/3", 0.2519]], "relaxed_in": "r²SCAN", "starting_structure": "a calculated one, made by putting other elements into a structure from the Materials Project or the Crystallography Open Database and relaxing it with the learned potential PET-OMat"}, "values": {"magnetic_order": "ferrimagnetic", "kind_of_order_is_decided_in_this_method": true, "net_moment_μB_per_formula_unit": 0.29, "magnetisation_T": 0.035, "site_moments_μB": {"Cr1": 1.95, "Cr2": -1.82, "Ga": 0.09, "Ge": -0.09}, "spin_polarisation_at_fermi_level_percent": 44, "list_of_orders": [{"order": "the ground state's order (spins opposed in all of the Cr1–Cr2 pairs at 2.69 Å, none of the Cr1–Cr1 pairs at 4.01 Å and none of the Cr2–Cr2 pairs at 4.13 Å)", "energy_meV_per_magnetic_atom": -88}, {"order": "spins opposed in all of the Cr1–Cr2 pairs at 2.69 Å, all of the Cr1–Cr1 pairs at 4.01 Å and all of the Cr2–Cr2 pairs at 4.13 Å", "energy_meV_per_magnetic_atom": -32}, {"order": "parallel spins", "energy_meV_per_magnetic_atom": 0}]}, "ground_state": {"method": "r²SCAN", "program": "dft", "energy_above_hull_meV_per_atom": 3}, "notes_on_the_results": {"notes": ["By their coarse meshes of k-points, the list's energies can be several meV off.", "Spins are opposed in all of the Cr1–Cr2 pairs at 2.69 Å and in none of the Cr1–Cr1 pairs at 2.99 Å.", "This is the lowest state found from 30 collinear starts. The list's distances and energies, per Cr, are from rougher runs with fewer k-points, on one structure close to the final one. With the two compared states relaxed and with the full k-points, this state lies 65 meV per Cr below parallel spins. The list leaves out further states, from +34 up."]}}